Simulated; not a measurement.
{"title": "HF breaking the Si–Si back bond of (*Si)₂(*SiF)SiF, on Si(100)-(2×1), with one F on each dimer atom (strained by -2%)", "sort": "cleavage of a back bond", "process": "chemical etching, by neutral molecules or atoms in a vacuum, with no ions, light or solvent", "equation": "(*Si)₂(*SiF)SiF + HF(g) → (*Si)(*SiF)SiF₂ + *SiH", "notation": "A star marks an atom that is bound to the rest of the solid, a dot a dangling bond, and (g) one molecule or atom in the gas.", "surface": "Si(100)-(2×1), with one F on each dimer atom. The slab was compressed by 2% along both directions of its plane, and its held atoms kept their heights.", "molecules": ["HF, hydrogen fluoride"], "series": [{"series": "A molecule breaks one of a surface atom's bonds (the proton's relay: none; the surface: Si(100)-(2×1), with one F on each dimer atom; the site: 1; the bond: to *Si (a back bond); the atom's end groups: F; the atom's bonds to the solid: 3; the strain, in %: -2)", "what_changes": "the etchant", "here": "HF"}, {"series": "A molecule breaks one of a surface atom's bonds (the etchant: HF; the proton's relay: none; the surface: Si(100)-(2×1), with one F on each dimer atom; the site: 1; the atom's end groups: F; the atom's bonds to the solid: 3; the strain, in %: -2; the kind of bond: one to the solid)", "what_changes": "the bond", "here": "to *Si (a back bond)"}, {"series": "A molecule breaks one of a surface atom's bonds (the etchant: HF; the proton's relay: none; the surface: Si(100)-(2×1), with one F on each dimer atom; the site: 1; the bond: to *Si (a back bond); the atom's end groups: F; the atom's bonds to the solid: 3)", "what_changes": "the strain, in %", "here": "-2"}, {"series": "A molecule breaks one of a surface atom's bonds (the etchant: HX; the proton's relay: none; the surface: Si(100)-(2×1), with one X on each dimer atom; the site: 1; the bond: to *Si (a back bond); the atom's end groups: X; the atom's bonds to the solid: 3; the strain, in %: -2)", "what_changes": "the halogen X", "here": "F"}], "method": {"slab": "The slab was cut from the bulk crystal, with 7 atomic layers and an H-capped back. The lowest 2 layers and their H are held. For this record DFT relaxed all but the 32 held atoms of the slab's 80 (Si₅₆H₁₆F₈), in a periodic cell of 10.65 by 10.65 Å at 90° (1.14 nm²) that is 25 Å high. The cell's sides and the held atoms' places were set beforehand, with our DFT code, another plane-wave PAW code.", "dft": "Plane-wave PAW DFT in VASP 6.6.1, with a cutoff of 500 eV, a 2×2 mesh of k-points shifted from Γ by 0.5 and 0.5 of a step, Gaussian smearing of 0.01 eV and a dipole correction. Each gas is one molecule in a box, at the same cutoff. The PAW datasets are VASP's F_GW_new, H_GW and Si, whose projectors are applied in real space on slabs. Structures were converged on r²SCAN+rVV10's own forces, to 0.03 eV/Å unless a doubt says otherwise, by our optimiser, in which a learned potential only chooses the next point. Each energy is then a single point from a fresh start, with its total moment held at a whole number. Where a closed shell on a slab had orbitals that polarise easily, or a narrow gap, a start with opposed moments was tried too, and a triplet if that won, if the gap was narrow or, in r²SCAN+rVV10, if one atom had filled and empty levels close together. A molecule with a small gap was tried at other total moments. Other methods began from r²SCAN+rVV10's moments, and on a slab kept an open shell's total. The lowest state is given, and that search can miss a lower one. The values in HSE06-D3(BJ), rev-vdW-DF2 and RPBE are such single points on r²SCAN+rVV10's structures, and not those methods' own minima or saddles. RPBE has no dispersion term, so can put a state that dispersion binds, as it does a large adsorbed molecule, far too high. Short launches in RPBE start each run, seed its spins, and print the charges of r²SCAN+rVV10's orbitals, which they then hold still. Their energies and forces, of which VASP can warn, aren't used. HSE06's exact exchange is on VASP's coarser grid (PRECFOCK = Fast), which by an estimate puts about 1% of such cases off by 0.02 to 0.05 eV, or over 10% of a small value.", "search": "Paths were searched with the potential PET-MAD (PET-MAD-S 1.6, learned from r²SCAN without spin), with D3(BJ) added. From 2 choices of reacting atoms it relaxed 97 poses with the bonds half made, tried to climb from 3 of them to saddles, and drove the bonds from 10 other starts, and found 13 paths, repeats included. 4 of the lowest paths were then tried in DFT. The record gives one that runs downhill from the gas if there is one, and otherwise the lowest, preferring those without side reactions. Each saddle has a negative curvature in DFT, and was followed down on both sides. A lower path, or another reaction altogether, may exist. Any barrier between the gas and the path's start wasn't searched for in DFT. Beside those counts, a second search from 22 new starts, with another learned potential, offered DFT two further paths. The lowest product was also sought by a second search, from new starts.", "clusters": "A value “on a cluster” is the slab's in HSE06-D3(BJ), plus the named method's less HSE06-D3(BJ)'s on H16F2Si9, which is cut from each structure around the reacting atoms, with H on its 15 cut bonds. A gas is its own cluster. Those runs are PySCF's, all-electron and scalar-relativistic (X2C), with density fitting and no counterpoise correction. The functionals are in x2c-TZVPPall with added diffuse functions, and the VV10 and rVV10 terms are evaluated on densities that were converged without them. Whatever the cluster leaves out, such as most of a molecule's binding by dispersion, stays the hybrid's. As a test of the cut, the change from r²SCAN+rVV10 to HSE06-D3(BJ) in the barrier differs by 0.01 eV between cluster and slab, or 1% of that value. In six steps of deposition, ωB97M-V's values on a cluster lay a mean 0.07 eV (6%) from its values on the whole slab in our DFT code, mostly binding more, and 0.19 eV (25%) for one adsorption.", "zero_point_terms": "They are harmonic, from the vibrations of 10 atoms at and around the reacting bonds, with all the others held. DFT's are from central differences of 0.03 Å, which soften the turning of an X–H, so that a free H₂'s or HF's reads up to about 200i cm⁻¹. "}, "known_errors": ["Where 17 saddles from the same search were set against experiments, mostly for small molecules on silicon and metals, r²SCAN+rVV10's energy from the gas was off by 0.38 eV on average (70% of their mean size), and too low in 16. Against seven measured activation energies of eliminations from silanes, halodisilanes and germanes in the gas, r²SCAN+rVV10 with zero-point terms was off by 0.18 eV on average (8%), and missed our mark on the changes between like reactions (0.28 eV off, or about 100% of their mean size). On those molecules ωB97M-V (7%) and CCSD(T) (5%) met our marks. The highest step of one atom's removal didn't predict the measured activation energies of eight whole etches of Si and SiO₂, and missed our mark. Three of those, all by halogens or their atoms, had a stage for which no path to a stable product was found, and the other five were off by 0.8 eV on average (about 80%). These checks, and any counts of repeated searches, are from calculations in our DFT code, another code. The quickest 26 of 28 steps that were searched afresh in both codes had the same sort of outcome, though in one a search found only a part of the path. Their r²SCAN+rVV10 barriers and other energies differed by a mean 0.018 eV (under 2%), and by at most 0.05 eV but for two reaction energies (0.13 and 0.28 eV), whose searches probably found different products. The other 2 weren't compared.", "In a random 44 steps with a whole barrier, a harder search from another seed moved that by a mean 0.04 eV (3%), and lowered no highest saddle by over 0.05 eV, but in two it found only a barrier 0.3 or 0.5 eV (5 or 48%) higher. Of eight with a partial or stray path, it lowered one by 1.05 eV (75% of those barriers' mean). Of 11 with no barrier, it gave a saddle in one. ", "Energies are electronic ones, extrapolated to no smearing, with no zero-point, thermal or entropy terms and no spin–orbit coupling. They hold for this slab and coverage, and the slab's size wasn't varied for this case."], "reacting_bonds": {"mechanism_searched": "The reacting Si atom gains F, and the Si atom from which it parts gains H.", "site_and_mechanism": "directly", "bonds_to_form": ["Si49–F81", "Si48–H82"], "bonds_to_break": ["F81–H82", "Si49–Si48"]}, "outcome": "One saddle was found on the path.", "values": [{"quantity": "barrier", "definition": "The energy of the saddle less that of the path's start.", "eV": {"r²SCAN+rVV10": 1.57, "HSE06-D3(BJ)": 1.69, "rev-vdW-DF2": 1.5, "RPBE": 1.53, "ωB97M-V on a cluster": 1.74}, "agreement": "The slab's 3 methods with dispersion span 0.19 eV, or 12% of r²SCAN+rVV10's value.", "zero_point_term_to_add_eV": {"r²SCAN+rVV10": -0.1}}, {"quantity": "saddle's energy from the gas", "definition": "The energy of the saddle less that of the reactants apart. It's negative where the saddle lies below the gas's level.", "eV": {"r²SCAN+rVV10": 1.15, "HSE06-D3(BJ)": 1.38, "rev-vdW-DF2": 1.16, "RPBE": 1.57, "ωB97M-V on a cluster": 1.4}, "agreement": "The slab's 3 methods with dispersion agree on the sign, and span 0.23 eV, or 20% of r²SCAN+rVV10's value. RPBE, without dispersion, has the same sign as r²SCAN+rVV10.", "zero_point_term_to_add_eV": {"r²SCAN+rVV10": -0.04}}, {"quantity": "reverse barrier", "definition": "The energy of the saddle less that of the path's end.", "eV": {"r²SCAN+rVV10": 1.9, "HSE06-D3(BJ)": 1.87, "rev-vdW-DF2": 1.76, "RPBE": 1.76, "ωB97M-V on a cluster": 2.09}, "agreement": "The slab's 3 methods with dispersion span 0.14 eV, or 7% of r²SCAN+rVV10's value.", "zero_point_term_to_add_eV": {"r²SCAN+rVV10": -0.07}}, {"quantity": "largest rise", "definition": "Each method's own largest rise from one state to a later one, between the reactants and the products, among the states that it calculated. In r²SCAN+rVV10 it's from the path's start to the saddle.", "eV": {"r²SCAN+rVV10": 1.57, "HSE06-D3(BJ)": 1.69, "rev-vdW-DF2": 1.5, "RPBE": 1.57, "ωB97M-V on a cluster": 1.74}, "agreement": "The slab's 3 methods with dispersion span 0.19 eV, or 12% of r²SCAN+rVV10's value.", "zero_point_term_to_add_eV": {"r²SCAN+rVV10": -0.1}}, {"quantity": "adsorption energy", "definition": "The energy of the path's start less that of the reactants apart. It's negative where the gas binds, before it reacts. Only places near the reacting sites were searched.", "eV": {"r²SCAN+rVV10": -0.42, "HSE06-D3(BJ)": -0.31, "rev-vdW-DF2": -0.34, "RPBE": 0.04, "ωB97M-V on a cluster": -0.34}, "agreement": "The slab's 3 methods with dispersion agree on the sign, and span 0.11 eV, or 26% of r²SCAN+rVV10's value. RPBE, without dispersion, has the opposite sign to r²SCAN+rVV10.", "zero_point_term_to_add_eV": {"r²SCAN+rVV10": 0.06}}, {"quantity": "reaction energy", "definition": "The energy of the path's end less that of the reactants apart. It's negative where the step releases energy. The product is the minimum in which this path ends, and may not be the lowest.", "eV": {"r²SCAN+rVV10": -0.76, "HSE06-D3(BJ)": -0.49, "rev-vdW-DF2": -0.6, "RPBE": -0.19, "ωB97M-V on a cluster": -0.69}, "agreement": "The slab's 3 methods with dispersion agree on the sign, and span 0.27 eV, or 36% of r²SCAN+rVV10's value. RPBE, without dispersion, has the same sign as r²SCAN+rVV10.", "zero_point_term_to_add_eV": {"r²SCAN+rVV10": 0.03}}], "rate_constants": {"about": "log₁₀ of rates in s⁻¹ over one saddle at one site, by harmonic transition-state theory. Each takes its method's energies, and r²SCAN+rVV10's quantum vibrations of the atoms that the zero-point terms cover, with those under 50 cm⁻¹ raised to that. The spread is that of the methods with dispersion. It isn't the whole error, since tunnelling, other paths, anharmonic motion and the other atoms' entropy are left out. None is given where a barrier is too low for the theory, or from a molecule that the method binds by under 3kT. They haven't been checked against measurements, and aren't rates of growth or etching.", "tables": [{"of": "From the gas over the saddle. It's for a free site and an ideal gas at 1 Torr, and holds while adsorbed molecules mostly desorb again. None is given where they would mostly fill the site.", "rates": [{"celsius": 25, "log10_per_second": {"r²SCAN+rVV10": -15.7, "HSE06-D3(BJ)": -19.7, "rev-vdW-DF2": -15.9, "RPBE": -22.8, "ωB97M-V on a cluster": -19.9}, "spread_in_decades": 4.2}, {"celsius": 250, "log10_per_second": {"r²SCAN+rVV10": -7.7, "HSE06-D3(BJ)": -10.0, "rev-vdW-DF2": -7.9, "RPBE": -11.8, "ωB97M-V on a cluster": -10.2}, "spread_in_decades": 2.5}, {"celsius": 600, "log10_per_second": {"r²SCAN+rVV10": -3.4, "HSE06-D3(BJ)": -4.8, "rev-vdW-DF2": -3.5, "RPBE": -5.9, "ωB97M-V on a cluster": -4.9}, "spread_in_decades": 1.5}]}, {"of": "From the path's start over the saddle. The molecule can desorb instead, so this doesn't rank gases by how readily they react.", "rates": [{"celsius": 25, "log10_per_second": {"r²SCAN+rVV10": -12.5, "HSE06-D3(BJ)": -14.6, "rev-vdW-DF2": -11.3, "RPBE": null, "ωB97M-V on a cluster": -15.4}, "spread_in_decades": 4.1}, {"celsius": 250, "log10_per_second": {"r²SCAN+rVV10": -1.9, "HSE06-D3(BJ)": -3.1, "rev-vdW-DF2": -1.2, "RPBE": null, "ωB97M-V on a cluster": -3.5}, "spread_in_decades": 2.3}, {"celsius": 600, "log10_per_second": {"r²SCAN+rVV10": 3.8, "HSE06-D3(BJ)": 3.1, "rev-vdW-DF2": 4.2, "RPBE": null, "ωB97M-V on a cluster": 2.8}, "spread_in_decades": 1.4}]}, {"of": "Backwards from the path's end over the saddle.", "rates": [{"celsius": 25, "log10_per_second": {"r²SCAN+rVV10": -18.2, "HSE06-D3(BJ)": -17.7, "rev-vdW-DF2": -15.8, "RPBE": -15.8, "ωB97M-V on a cluster": -21.4}, "spread_in_decades": 5.6}, {"celsius": 250, "log10_per_second": {"r²SCAN+rVV10": -4.7, "HSE06-D3(BJ)": -4.4, "rev-vdW-DF2": -3.3, "RPBE": -3.3, "ωB97M-V on a cluster": -6.5}, "spread_in_decades": 3.2}, {"celsius": 600, "log10_per_second": {"r²SCAN+rVV10": 2.5, "HSE06-D3(BJ)": 2.7, "rev-vdW-DF2": 3.3, "RPBE": 3.4, "ωB97M-V on a cluster": 1.4}, "spread_in_decades": 1.9}]}]}, "notes": ["A separate search over sites and conformers found no product of this equation alone that lies more than 0.05 eV below this path's."], "states": {"about": "All of these are r²SCAN+rVV10's, unless a key names another method. An atom's number is its place in the cell, and a bonded neighbour is any atom within about 1.3 times the sum of the covalent radii, which at a saddle can be a mere contact. Energies count from the surface before the step, with any arriving gas far away. An imaginary wavenumber is from DFT's curvature along a direction that the optimiser's model gave, so its size is roughly a lower limit. Stiff vibrations are the harmonic ones above 1300 cm⁻¹, of the atoms around the reacting bonds alone. A slab's gap and edges are those of the whole thin slab at its k-points, surface states and underside included, so they aren't the material's own. Those points omit Γ, so they can overstate even the slab's gap, and serve only to compare states. Where a molecule has no bound empty level, its LUMO is a state of its box. The dipole is the whole cell's, and is positive where its positive end is on top. Bader's charges are left out where their basins were doubtful, and on a slab with covalent bonds between like atoms, where their signs can mislead. Hirshfeld's are on another scale, and are usually several times smaller. ", "in_order": [{"state": "the surface before the step", "is": "a minimum", "lengths_Å": {"Si49–Si48": 2.33}, "bonded_neighbours_Å": {"Si48": "Si49 2.33, Si56 2.33, Si36 2.34, Si33 2.34", "Si49": "F73 1.60, Si41 2.33, Si48 2.33, Si52 2.41"}, "hirshfeld_charges_e": {"Si48": -0.01, "Si49": 0.19}, "gap_eV": {"r²SCAN+rVV10": 1.41, "HSE06-D3(BJ)": 1.87}, "band_edges_from_the_vacuum_eV": {"r²SCAN+rVV10": {"highest_filled": -6.6, "lowest_empty": -5.2}, "HSE06-D3(BJ)": {"highest_filled": -6.96, "lowest_empty": -5.09}}, "dipole_e_Å": -1.0}, {"state": "the arriving gas", "is": "a molecule of HF", "lengths_Å": {"F81–H82": 0.92}, "stiff_vibrations_per_cm": [4055], "bonded_neighbours_Å": {"F81": "H82 0.92", "H82": "F81 0.92"}, "hirshfeld_charges_e": {"F81": -0.22, "H82": 0.22}, "homo_lumo_gap_eV": {"r²SCAN+rVV10": 9.72, "HSE06-D3(BJ)": 10.73}}, {"state": "the path's start", "is": "a minimum", "energy_eV": -0.42, "lengths_Å": {"Si49–F81": 3.41, "Si48–H82": 3.27, "F81–H82": 0.93, "Si49–Si48": 2.33}, "stiff_vibrations_per_cm": [3813], "bonded_neighbours_Å": {"Si48": "Si56 2.33, Si49 2.33, Si36 2.34, Si33 2.34", "Si49": "F73 1.60, Si48 2.33, Si41 2.34, Si52 2.40", "F81": "H82 0.93", "H82": "F81 0.93"}, "hirshfeld_charges_e": {"Si48": -0.01, "Si49": 0.19, "F81": -0.16, "H82": 0.18}, "gap_eV": {"r²SCAN+rVV10": 1.41, "HSE06-D3(BJ)": 1.87}, "dipole_e_Å": -0.86}, {"state": "the saddle", "is": "a saddle", "energy_eV": 1.15, "lengths_Å": {"Si49–F81": 1.88, "Si48–H82": 1.94, "F81–H82": 1.06, "Si49–Si48": 2.73}, "angles_deg": {"H82–F81–Si49": 84, "Si48–Si49–F81": 76, "F81–H82–Si48": 152, "Si49–Si48–H82": 49}, "imaginary_wavenumber_per_cm": 521, "stiff_vibrations_per_cm": [1872], "bonded_neighbours_Å": {"Si48": "Si36 2.34, Si56 2.34, Si33 2.35, Si49 2.73", "Si49": "F73 1.63, F81 1.88, Si41 2.34, Si52 2.40, Si48 2.73", "F81": "H82 1.06, Si49 1.88", "H82": "F81 1.06"}, "hirshfeld_charges_e": {"Si48": -0.05, "Si49": 0.25, "F81": -0.06, "H82": 0.1}, "gap_eV": {"r²SCAN+rVV10": 1.3, "HSE06-D3(BJ)": 1.74}, "dipole_e_Å": -0.96}, {"state": "the path's end", "is": "a minimum", "energy_eV": -0.76, "lengths_Å": {"Si49–F81": 1.59, "Si48–H82": 1.49, "F81–H82": 2.3, "Si49–Si48": 3.48}, "stiff_vibrations_per_cm": [2158], "bonded_neighbours_Å": {"Si48": "H82 1.49, Si33 2.31, Si36 2.32, Si56 2.33", "Si49": "F81 1.59, F73 1.61, Si52 2.39, Si41 2.40", "F81": "Si49 1.59", "H82": "Si48 1.49"}, "hirshfeld_charges_e": {"Si48": 0.05, "Si49": 0.34, "F81": -0.17, "H82": -0.09}, "gap_eV": {"r²SCAN+rVV10": 1.43, "HSE06-D3(BJ)": 1.89}, "dipole_e_Å": -1.03}]}, "structures": {"about": "Positions in Å of the reacting groups and the atoms that hold them, with the vacuum along +z. The minima and saddles are r²SCAN+rVV10's. The slab is periodic in its plane, so two bonded atoms may be printed a cell apart.", "the path's start": "Si33 -0.01 5.33 12.52; Si36 2.67 2.67 12.32; Si41 4.03 6.61 13.80; Si48 1.39 3.95 13.80; Si49 3.16 4.83 15.04; Si52 4.86 3.13 15.02; Si56 0.49 2.18 15.00; F73 2.81 5.20 16.56; F81 -0.05 5.26 16.11; H82 -0.13 4.50 16.64", "the saddle": "Si33 0.01 5.30 12.51; Si36 2.69 2.69 12.36; Si41 4.05 6.63 13.82; Si48 1.43 3.99 13.84; Si49 3.50 4.94 15.34; Si52 4.90 3.01 15.04; Si56 0.47 2.19 14.98; F73 4.36 5.42 16.64; F81 2.00 5.17 16.45; H82 1.48 4.75 15.62", "the path's end": "Si33 -0.07 5.34 12.42; Si36 2.67 2.67 12.28; Si41 4.10 6.61 13.96; Si48 1.29 3.94 13.66; Si49 3.87 5.02 15.74; Si52 5.00 3.02 15.10; Si56 0.50 2.24 15.04; F73 4.93 5.51 16.84; F81 2.52 4.94 16.58; H82 2.22 4.91 14.30"}, "run_times": ["search for the step's paths with the learned potential PET-MAD and D3(BJ) (82 atoms): 1,020 s on 16 vCPUs (AMD EPYC).", "starts for a second search with the learned potential PET-MAD and D3(BJ) (82 atoms): 229 s on 8 vCPUs (AMD EPYC).", "searches for saddles and their ends with a learned potential, and not DFT (82 atoms): 122 s on one shared H100.", "single points on a second search's paths with the learned potential PET-MAD and D3(BJ) (82 atoms): 55 s on 4 vCPUs (AMD EPYC).", "search for the lowest product with the learned potential PET-MAD and D3(BJ) (82 atoms): 204 s on 16 vCPUs (AMD EPYC).", "first guesses at the step's saddles with the learned potential PET-MAD and D3(BJ) (82 atoms): 351 s on 16 vCPUs (AMD EPYC).", "relaxations with a learned potential, and not DFT (82 atoms): 21 s on one shared H100.", "checks of the proposed structures with the learned potential PET-MAD and D3(BJ) (82 atoms): 29 s on 8 vCPUs (AMD EPYC).", "single points of a molecule or a capped cluster in HSE06-D3(BJ), ωB97M-V, r²SCAN+rVV10, in a triple-zeta basis, in PySCF, 4 runs (25 to 27 atoms): 219 to 269 s each on 16 vCPUs (AMD EPYC, Intel Xeon).", "single points of a molecule or a capped cluster in HSE06-D3(BJ), ωB97M-V, r²SCAN+rVV10, in a triple-zeta basis, in PySCF (2 atoms): 10 s on 8 vCPUs (AMD EPYC)."]}